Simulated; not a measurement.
{"formula": "NaPb2IO6", "space_group": "P2_1/c", "property": "Seebeck coefficient against doping and temperature", "of": {"carriers": "electrons"}, "method": {"name": "Boltzmann equation at a constant relaxation time, on HSE06's bands with spin–orbit coupling, as our own script fitted them to its levels and r²SCAN's", "program": "The DFT code and BoltzTraP2 26.3.1", "known_error": "In our only tests with gaps over 1 eV in r²SCAN, on three oxides and TiCoSb, whose gaps reach 2.2 eV, it fell short of all 14 measured coefficients, typically by a third."}, "notes": ["BoltzTraP2 interpolated the bands from 250 k-points that symmetry leaves distinct, and misses further points near the edges by about 2 meV.", "Each mass is that of one parabolic band with as many electrons and the same conductivity or Seebeck coefficient.", "The values without an axis are for grains of all orientations side by side. In so low a symmetry the axes are the conductivity's principal ones, which are found anew at each doping and temperature.", "While one sign of carrier conducts, the coefficient depends on how the relaxation time changes with energy, and not on its length. The second set of values has scattering in proportion to the density of states, which in doped crystals missed measurements by more, nearly always falling short, and sometimes had the wrong sign.", "The highest power factor is sought among the dopings of 10¹⁷ to 10²¹ per cm³ that give the coefficient the carriers' own sign, and leave the Fermi level within 0.5 eV of the gap.", "Doping only moves the Fermi level in the static crystal's bands, which is crude at 10²¹ per cm³. Phonon drag and polarons are left out, and whether the crystal can be so doped or so heated isn't calculated.", "The remaining notes are on the crystal's structure and ground state.", "The gap in r²SCAN is typically 20 to 30% too narrow, by our tests.", "With spin–orbit coupling a gap in r²SCAN is usually too narrow, so it needn't be nearer the real one than the gap without."], "caution": "Some of these results are doubtful; see the notes after them.", "structure": {"cell": {"a": 6.023, "b": 5.687, "c": 10.15, "beta": 125.73}, "sites": [["Na", "2a", 0, 0, 0], ["Pb", "4e", 0.2652, 0.0142, 0.7589], ["I", "2d", 0.5, 0, 0.5], ["O", "4e", 0.2077, 0.0363, 0.2796], ["O", "4e", 0.3233, 0.2057, 0.5577], ["O", "4e", 0.3306, 0.7373, 0.5204]], "relaxed_in": "r²SCAN", "starting_structure": "a calculated one from the Materials Project"}, "values": {"net_doping_per_cm3": [1e+18, 1e+19, 1e+20, 1e+21], "seebeck_coefficient_microvolt_per_K": {"300 K": [-478, -283, -115, -42], "600 K": [-579, -382, -198, -83], "900 K": [-654, -456, -266, -118]}, "seebeck_coefficient_with_scattering_by_density_of_states_microvolt_per_K": {"300 K": [-421, -228, -69, 42], "600 K": [-511, -314, -128, 20], "900 K": [-572, -374, -182, -15]}, "seebeck_coefficient_by_axis_microvolt_per_K": {"best conducting": {"300 K": [-477, -282, -114, -43], "600 K": [-578, -381, -197, -79], "900 K": [-650, -452, -262, -109]}, "second": {"300 K": [-479, -284, -117, -42], "600 K": [-584, -387, -204, -91], "900 K": [-663, -465, -276, -130]}, "third": {"300 K": [-477, -282, -114, -37], "600 K": [-576, -378, -193, -81], "900 K": [-651, -453, -263, -122]}}, "conductivity_over_relaxation_time_1e18_per_ohm_m_s": {"300 K": [0.033, 0.32, 3.0, 17], "600 K": [0.027, 0.27, 2.5, 14], "900 K": [0.02, 0.19, 1.8, 12]}, "conductivity_over_relaxation_time_by_axis_1e18_per_ohm_m_s": {"best conducting": {"300 K": [0.054, 0.53, 4.9, 27], "600 K": [0.044, 0.44, 4.0, 23], "900 K": [0.032, 0.31, 2.9, 19]}, "second": {"300 K": [0.027, 0.27, 2.5, 15], "600 K": [0.023, 0.23, 2.1, 13], "900 K": [0.017, 0.17, 1.6, 11]}, "third": {"300 K": [0.017, 0.17, 1.5, 7.5], "600 K": [0.014, 0.13, 1.2, 6.7], "900 K": [0.0097, 0.096, 0.9, 5.7]}}, "fermi_level_above_the_conduction_band_bottom_eV": {"300 K": [-0.08, -0.02, 0.07, 0.27], "600 K": [-0.22, -0.1, 0.04, 0.24], "900 K": [-0.4, -0.22, -0.04, 0.19]}, "conductivity_mass_in_electron_masses": {"300 K": [0.86, 0.87, 0.95, 1.7], "600 K": [1.0, 1.1, 1.1, 1.9], "900 K": [1.4, 1.4, 1.5, 2.4]}, "seebeck_mass_in_electron_masses": {"300 K": [0.88, 0.89, 0.92, 1.4], "600 K": [0.97, 0.98, 1.0, 1.5], "900 K": [1.2, 1.2, 1.2, 1.5]}, "highest_power_factor_over_relaxation_time_1e10_W_per_m_K2_s": {"300 K": 4.0, "600 K": 11, "900 K": 18}, "doping_at_that_power_factor_per_cm3": {"300 K": 7e+19, "600 K": 3e+20, "900 K": 5e+20}, "seebeck_coefficient_at_that_power_factor_microvolt_per_K": {"300 K": -136, "600 K": -134, "900 K": -152}, "gap_of_these_bands_eV": 4.03}, "ground_state": {"method": "r²SCAN", "program": "dft", "energy_above_hull_meV_per_atom": 0, "magnetic_order": "none"}, "notes_on_the_results": {"notes": ["The bands are r²SCAN's, corrected by a fit to HSE06's own levels at 50 k-points. Near the edges the fit misses a point that is left out of it by about 8 meV, on average.", "The bands have a gap of 4.03 eV, against a gap of 3.26 eV in r²SCAN with spin–orbit coupling.", "Within 0.3 eV of their bottom, the conduction bands have minima at Γ (one valley) and at the zone-boundary point k = (0.5, 0.5, −0.5) (one valley, 0.25 eV higher). Here k is in the reciprocal axes of the conventional cell. Near the valence band's top the fit misses one of HSE06's own levels by 30 meV. Valleys with a barrier of under 15 meV between them count as one."]}, "run_times": {"this_property": ["r²SCAN+SOC single point with band energies, 7 runs (20 atoms, 36 k-points): from 9 s (bands at 5 k-points) to 74 s (bands at 79 k-points) on 16 vCPUs, summing to 5.0 min.", "Gaussian-process model of a hybrid's correction to the bands, 4 runs: 2 to 3 s each on 4 vCPUs (AMD EPYC), summing to 9 s.", "HSE06+SOC single point with band energies, 6 runs (20 atoms, 18 k-points, light settings): from 1.7 min (bands at 9 k-points) to 2.6 min (bands at 6 k-points) on 32 vCPUs (Intel Xeon), summing to 12 min.", "BoltzTraP2, band interpolation and Boltzmann transport (20 atoms, 13 bands, 250 irreducible k-points): 7 s on 4 vCPUs (AMD EPYC).", "BoltzTraP2, band interpolation and search for valleys (20 atoms, 13 bands, 250 irreducible k-points): 5 s on 4 vCPUs (AMD EPYC).", "Together these used 7.9 vCPU-hours."]}}